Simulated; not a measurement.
{"formula": "Sr2PtBr8", "space_group": "C2/m", "property": "effective masses", "method": {"name": "r²SCAN+rVV10 without spin–orbit coupling or phonons, as the bare bands' conductivity masses, averaged over each edge's carriers at 300 K", "program": "The DFT code and BoltzTraP2 26.3.1", "known_error": "In our tests against HSE06 with spin–orbit coupling, r²SCAN's mean masses were 8% off for the electrons of 12 semiconductors and 13% off for the holes of nine, which were mostly too light."}, "notes": ["A carrier's mass is the harmonic mean over directions.", "The distance to the next band is the least at one k-point, among the states within 0.1 eV of the edge.", "Spin–orbit coupling on its heavy atoms can change the masses markedly.", "Values are capped at 50 mₑ. A heavier mass is only rough, and the interpolation's noise can make it far too light.", "Coordinates of k are in the reciprocal axes of the conventional cell.", "The remaining notes are on the crystal's structure and ground state.", "In our tests on compounds of Rh, Ir, Pd, Pt or Au with oxygen or a halogen, the gap in r²SCAN+rVV10 was typically 30 to 50% narrower than HSE06's, which may itself be too wide."], "caution": "Some of these results are doubtful; see the notes after them.", "structure": {"cell": {"a": 15.49, "b": 6.666, "c": 7.166, "beta": 92.35}, "sites": [["Sr", "4i", 0.1373, 0, 0.543], ["Pt", "2a", 0, 0, 0], ["Br", "4i", 0.1605, 0, 0.9757], ["Br", "4i", 0.3189, 0, 0.4405], ["Br", "8j", 0.0159, 0.2505, 0.2523]], "relaxed_in": "r²SCAN+rVV10", "starting_structure": "a calculated one from the Alexandria database"}, "values": {"electron_mass_mₑ": 0.85, "electron_masses_by_direction_mₑ": {"along b": 0.56, "along c": 0.58, "normal to the bc plane": "over 50"}, "electron_density_of_states_mass_mₑ": 2.1, "effective_density_of_conduction_states_at_300_K_per_cm3": 7.7e+19, "conduction_bottom_at": "zone-boundary point k = (0.5, 0.5, −0.5)", "distance_to_the_next_conduction_band_eV": 0.53, "hole_mass_mₑ": 1.8, "hole_masses_by_direction_mₑ": {"along b": 0.83, "normal to the ab plane": 2.3, "along a": 25}, "hole_density_of_states_mass_mₑ": 3.3, "effective_density_of_valence_states_at_300_K_per_cm3": 1.5e+20, "valence_top_at": "zone-boundary point k = (1, 0, 0)", "distance_to_the_next_valence_band_eV": 0.0}, "ground_state": {"method": "r²SCAN+rVV10", "program": "dft", "energy_above_hull_meV_per_atom": 71, "magnetic_order": "none"}, "notes_on_the_results": {"notes": ["Electrons, whose edge lies at the zone-boundary point k = (0.5, 0.5, −0.5): 0.56 mₑ along b, 0.58 along c and 910 normal to the bc plane, with a harmonic mean of 0.85. Their density-of-states mass, with all bands and valleys, is 2.12 mₑ. At the edge's own wavevector, the next band lies 0.70 eV higher. Among the states within 0.1 eV of the edge, that vertical distance falls to about 0.53 eV.", "HSE06 puts the valence top at zone-boundary point k = (0, 0, 0.5), so the holes' masses may differ from these."]}, "run_times": {"this_property": ["r²SCAN+rVV10 single point with band energies, 5 runs (11 atoms, 36 k-points): from 7 s (bands at 260 k-points) to 26 s (bands at 320 k-points) on 16 vCPUs, summing to 75 s.", "r²SCAN+rVV10 single point with band energies (11 atoms, 36 k-points, bands at 1 k-point): 21 s on 4 vCPUs (Intel Xeon).", "BoltzTraP2, band interpolation and Boltzmann transport (11 atoms, 8 bands, 561 irreducible k-points): 7 s on 4 vCPUs (AMD EPYC).", "Together these used 22 vCPU-minutes."]}}